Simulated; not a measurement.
{"formula": "CoNb3S6", "space_group": "P6_322", "property": "vacancy", "of": {"defect": "Nb vacancy", "site": ["Nb", "4f", "1/3", "2/3", 0.5019], "ends_as": "Co on Nb's site beside a vacancy of Co", "charge": 0}, "method": {"name": "r²SCAN supercell, relaxed in a fixed cell", "program": "dft", "known_error": "In 25 pure metals the vacancy's energy was 0.3 eV from the measured one on average and up to 1.1 eV off; no alloy or metallic compound was checked, and of magnetic compounds only two oxides, whose O vacancies were 0.3 and 0.9 eV too high."}, "notes": ["It is in an antiferromagnetic supercell of 80 atoms that repeats every 11.6 Å.", "In the compound the chemical potential of Nb is at most its element's, and wherever it is lower, the vacancy costs less by as much.", "An element's sites are numbered in the order in which the structure lists them.", "The remaining notes are on the crystal's structure and ground state.", "Without a U, r²SCAN can turn an insulating sulfide or selenide with moments into a metal, as r²SCAN did GaV₄S₈ in our tests, though most such metals had no gap in HSE06 either.", "r²SCAN can give a metal moments that are too large, or that the real one lacks, and can choose the wrong order."], "caution": "The crystal's structure or ground state is in some doubt; see the notes after the results.", "values": {"formation_energy_with_its_atom_put_in_its_element_eV": 4.68, "the_same_with_no_atom_moved_eV": 5.97, "element_as": "bcc Nb (space group Im-3m)", "change_of_net_moment_muB": null}, "structure": {"cell": {"a": 5.802, "c": 11.982}, "sites": [["Co", "2c", "1/3", "2/3", 0.25], ["Nb", "2a", 0, 0, 0], ["Nb", "4f", "1/3", "2/3", 0.5019], ["S", "12i", 0.0015, 0.3336, 0.3701]], "relaxed_in": "r²SCAN", "starting_structure": "a calculated one from the Materials Project"}, "ground_state": {"method": "r²SCAN", "program": "dft", "energy_above_hull_meV_per_atom": 0, "magnetic_order": "antiferromagnetic"}, "notes_on_the_results": {"notes": ["Of the sites that DFT relaxed, the cheapest is Nb2.", "Relaxing moves the nearest atoms: 6 S by between 0.13 Å inwards and 0.02 Å outwards. One Co atom moves into the empty site and leaves its own, so the defect is an antisite beside a vacancy of Co. The distances that shorten by 0.4 Å or more, to under 3.6 Å, are 2 Co–S from 4.95 to 2.35 Å, 2 Co–Nb from 4.48 to 3.19 Å, 1 Co–S from 4.95 to 2.66 Å, 2 Co–Nb from 4.49 to 3.36 Å and 2 Co–Nb from 4.49 to 3.53 Å.", "It has a net moment of 1.07 μB. A state with another net moment lies within 0.01 eV of this one, so its moment is unsure.", "A learned potential (PET-OMat) gave DFT its first guesses, and found no other low minimum by pushing the atoms around this vacancy. The potential also relaxed nearby atoms of other elements into the empty site. Only its lowest result was a further starting structure for DFT, with one Co moved in from 3.0 Å away. That led to the lowest form. No run began with a new bond between the anions around the site that the Co left, which might lower the form with the moved Co. A form with the site still empty could persist behind a barrier, which wasn't calculated. Such a starting structure might lower another site too. Such a search can miss a still lower form. Also relaxed: Nb1, 0.56 eV higher (its largest move is S's 0.09 Å); Nb2 from its first guess, 0.92 eV higher (its largest move is Co's 0.15 Å). Part of that comparison is only on the relaxation's coarser k-points.", "The remaining notes are on the crystal's structure and ground state.", "In its magnetic order, a distortion shifts atoms by up to 0.01 Å, which is averaged out in the structure that is given."]}, "run_times": {"this_property": ["The learned potential PET-OMat, relaxations of a supercell with a vacancy (79 atoms, 2 defect positions): 53 s on 16 vCPUs (AMD EPYC).", "r²SCAN relaxation in a fixed cell, 2 runs (79 atoms, 16 k-points, spin-polarised): 2.0 min (6 steps) and 3.0 min (5 steps) on 16 vCPUs (AMD EPYC).", "r²SCAN single point, 4 runs (spin-polarised): from 36 s (40 atoms, 32 k-points) to 2.0 min (40 atoms, 250 k-points) on 16 vCPUs (AMD EPYC), summing to 5.5 min.", "r²SCAN relaxation in a fixed cell, 3 runs (16 k-points, spin-polarised): from 6.1 min (79 atoms, 10 steps) to 14 min (79 atoms, 9 steps) on 16 vCPUs (Intel Xeon), summing to 28 min.", "r²SCAN single point, 2 runs (79 atoms, 16 k-points, spin-polarised): 2.6 to 2.7 min each on 16 vCPUs (Intel Xeon).", "r²SCAN single point, 2 runs (79 atoms, 5×5×5 k-mesh, spin-polarised): 6.1 to 23 min each on 32 vCPUs (Intel Xeon).", "Together these used 28 vCPU-hours.", "Its runs, timed or not, include those on the perfect crystal, but not any shared ones behind its element's energy.", "Besides those, the learned potential PET-OMat, relaxations with an atom of another element moved into the empty site: 8 min on 16 vCPUs (Intel Xeon), for 64 vacancies at once."]}}